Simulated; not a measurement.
{"formula": "Rb4LaCe3S8", "space_group": "R-3m", "property": "lattice thermal conductivity", "of": {"temperature_K": 300}, "method": {"name": "the phonons' Boltzmann equation with three-phonon, four-phonon and isotope scattering but none by spins, and wave-like tunnelling between branches, on forces from r²SCAN+rVV10", "program": "The DFT code, phono3py 4.13 and FourPhonon 1.3, with our own scripts for the force constants", "known_error": "In our test of r²SCAN near 300 K on 44 crystals that are bonded in three dimensions, it lay typically 13% above single crystals' measured values and 50% above polycrystals', and one in ten was off by a factor of 2. None of those was a metal or a magnet, or held hydrogen."}, "notes": ["La and Ce are ordered here on sites with like surroundings, over which a real sample may mix them at random. The conductivity is the ordered model's. Scattering by disorder is left out, so the disordered alloy's may be several times lower, above all where it mixes unlike masses.", "The conductivity is a mean over directions, for the perfect lattice as it is at 0 K, whether or not that survives to this temperature.", "The force constants were fitted to the forces in 84 randomly displaced supercells, with Born charges found by perturbation theory with PBEsol+U, on the crystal as relaxed in that, with a U of 4 eV on Ce.", "The forces are those of the ferromagnetic state that was calculated, at 0 K. Heat that the spins carry is left out, and so is their scattering of phonons. That scattering would lower the lattice's part, above all where the spins are disordered. In our test at 300 K, MnF₂, MnO and MnTe, and NiO and Fe₂O₃ with a U, came out at 0.7 to 1.4 times their measured conductivities, but Cr₂O₃ at 3.4 times.", "The strongest bonds set the cubic forces' share, which says little of a loosely held atom.", "The carriers' medians are weighted by the heat that each mode carries, and that of the free path needn't be the product of the other two. These medians follow whichever modes still carry the heat, so more scattering can raise them.", "Branches are counted from the lowest at each wavevector.", "The phonons' mesh has 441 wavevectors, and a listed mode's share of the heat is that of all its equivalent wavevectors together. The modes nearest Γ also stand for the longer waves that the mesh misses, so their shares, and those of the lowest frequencies, depend on the mesh.", "Tunnelling between branches is in the conductivity, and is left out of the shares of the heat and of the medians.", "This cell is nearly made up of copies of a smaller one, whose branches it folds together, so tunnelling's share isn't settled. In our test, on structures that a learned potential relaxed and with its forces, practically pure MgO, Si and AlN in cells of 16 to 64 atoms got 11 to 25% less conductivity than in their own cells, and up to 22% of it counted as tunnelling, against under 1%.", "An element's sites are numbered in the order in which the structure lists them.", "The heat capacity and the diffusivity too are the vibrations' alone.", "Wavevectors q are in the reciprocal axes of the conventional cell.", "The remaining notes are on the crystal's structure and ground state.", "r²SCAN leaves the 4f electron of trivalent Ce at the Fermi level, which can make an insulator a metal. A partly filled 4f shell has several states in r²SCAN, and a calculation can end in one that is up to 0.1 eV per atom above the lowest.", "r²SCAN+rVV10 can choose the wrong magnetic order, or give one to a crystal that really has none."], "caution": "Some of these results are doubtful; see the notes after them.", "structure": {"cell": {"a": 8.512, "c": 22.786}, "sites": [["Rb", "3a", 0, 0, 0], ["Rb", "9e", 0.5, 0, 0], ["La", "3b", 0, 0, 0.5], ["Ce", "9d", 0.5, 0, 0.5], ["S", "6c", 0, 0, 0.233], ["S", "18h", 0.1654, 0.8346, 0.1]], "relaxed_in": "r²SCAN+rVV10", "starting_structure": "a calculated one from the Alexandria database"}, "values": {"conductivity_W_per_m_K": 3.6, "conductivity_by_axis_W_per_m_K": {"a": 4.0, "b": 4.0, "c": 2.6}, "isotopically_pure_conductivity_W_per_m_K": 3.6, "conductivity_in_100_nm_grains_W_per_m_K": 2.6, "conductivity_by_axis_within_one_100_nm_grain_W_per_m_K": {"a": 3.0, "b": 3.0, "c": 1.6}, "frequency_below_which_heat_is_carried_in_100_nm_grains_cm-1": {"50%": 57, "90%": 111}, "percent_of_heat_by_the_lowest_three_branches_in_100_nm_grains": 53, "lattice_thermal_diffusivity_mm2_per_s": 2.7, "isochoric_heat_capacity_MJ_per_m3_K": 1.32, "heat_carriers": {"median_free_path_nm": 26, "median_speed_km_per_s": 2.1, "median_lifetime_ps": 12, "percent_of_heat_capacity_that_carries_half_the_heat": 2.3}, "frequency_below_which_heat_is_carried_cm-1": {"50%": 49, "90%": 99}, "percent_of_heat_by_frequency_cm-1": {"0 to 20": 13, "20 to 40": 26, "40 to 60": 26, "60 to 80": 16, "80 to 100": 10, "100 to 120": 4, "120 to 140": 2, "over 140": 3}, "percent_of_heat_by_branch": {"1": 23, "2": 19, "3": 23, "4": 4, "5": 3, "6": 2, "7 to 48": 27}, "modes_that_carry_the_most_heat": [{"branch": 3, "at": "q = (1/7, 0, 0)", "equivalent_wavevectors": 6, "frequency_cm-1": 29, "speed_km_per_s": 4.5, "lifetime_ps": 29, "percent_of_heat": 4.1}, {"branch": 1, "at": "q = (0, 1/7, 1/3)", "equivalent_wavevectors": 6, "frequency_cm-1": 17, "speed_km_per_s": 2.1, "lifetime_ps": 160, "percent_of_heat": 3.9}, {"branch": 2, "at": "q = (0, 1/7, 1/3)", "equivalent_wavevectors": 6, "frequency_cm-1": 18, "speed_km_per_s": 2.2, "lifetime_ps": 120, "percent_of_heat": 3.5}, {"branch": 1, "at": "q = (1/7, 0, 2/3)", "equivalent_wavevectors": 6, "frequency_cm-1": 26, "speed_km_per_s": 2.2, "lifetime_ps": 130, "percent_of_heat": 2.8}, {"branch": 3, "at": "q = (1/7, 0, 1/3)", "equivalent_wavevectors": 6, "frequency_cm-1": 32, "speed_km_per_s": 3.9, "lifetime_ps": 32, "percent_of_heat": 2.8}, {"branch": 3, "at": "q = (0, 0, 1/3)", "equivalent_wavevectors": 2, "frequency_cm-1": 20, "speed_km_per_s": 4.0, "lifetime_ps": 83, "percent_of_heat": 2.4}, {"branch": 2, "at": "q = (1/7, 0, 0)", "equivalent_wavevectors": 6, "frequency_cm-1": 17, "speed_km_per_s": 2.7, "lifetime_ps": 30, "percent_of_heat": 1.5}, {"branch": 3, "at": "q = (1/7, 1/7, 1/3)", "equivalent_wavevectors": 12, "frequency_cm-1": 53, "speed_km_per_s": 4.0, "lifetime_ps": 9.4, "percent_of_heat": 1.4}], "heat_capacity_weighted_anharmonic_linewidth_percent_of_frequency": 1.9, "cubic_forces_at_classical_thermal_displacements_percent_of_harmonic": 19, "four_phonon_percent_of_heat_carrying_phonons_scattering": 8, "tunnelling_percent_of_conductivity": null}, "ground_state": {"method": "r²SCAN+rVV10", "program": "dft", "energy_above_hull_meV_per_atom": 0, "magnetic_order": "ferromagnetic", "kind_of_order_is_decided_in_this_method": false}, "notes_on_the_results": {"notes": ["The conductivity would be 9% higher without four-phonon scattering, and 2% lower in the relaxation-time approximation.", "Our own correction for the longest sound waves, which phono3py's mesh samples poorly, gives 9% of the conductivity.", "The grains' walls are taken to scatter every phonon. The conductivity in grains includes 0.27 W/(m K) of tunnelling, which was calculated again with the walls' scattering added to the modes' widths. The values by axis within one grain include tunnelling.", "Tunnelling isn't calculated again for the mean values without four-phonon scattering and with one isotope of each element, but is held at 0.28 W/(m K).", "By the fitted force constants, the lowest optical mode at Γ is 63 cm⁻¹, moving the atoms mostly perpendicular to c, with 90% of its kinetic energy on Rb (90% on Rb2); and the lowest mode of the waves that double the cell, at q = (0, 0, 3/2), is 42 cm⁻¹, moving the atoms mostly perpendicular to c, with 58% of its kinetic energy on Ce, 24% on S (18% on S2) and 19% on La. A mode can be low because its atoms are heavy, so these shares needn't show which atom is held most loosely.", "The fitted force constants give no imaginary phonon.", "Its harmonic spectrum, by frozen waves, isn't settled, since shifts of the atoms by about 0.003 Å changed the energy or the moments by more than harmonic forces allow. So its stability isn't known, and the same may have spoilt the numbers here.", "The remaining notes are on the crystal's structure and ground state.", "The magnetic order is undecided, since the lowest states are too close to rank with confidence.", "Beside the open 4f shell of trivalent Ce, the gap in r²SCAN+rVV10 usually opens at the 4f levels, and one of this size was typically a third of HSE06's in our tests."]}, "run_times": {"this_property": ["Drawing of randomly displaced supercells: 2 s on 4 vCPUs (AMD EPYC).", "r²SCAN+rVV10 single point, 88 runs (spin-polarised): from 20 s (48 atoms, 4 k-points) to 3.2 min (80 atoms, 6 k-points) on 16 vCPUs, summing to 92 min.", "PBEsol+U single point, 5 runs (16 atoms, spin-polarised): from 9 s (16 k-points, light settings) to 76 s (25 k-points) on 4 vCPUs (AMD EPYC), summing to 2.5 min.", "PBEsol+U search for the lowest filling of the orbitals, 2 runs (16 atoms, 9 k-points, spin-polarised, light settings): 9 to 28 s each on 4 vCPUs (AMD EPYC).", "PBEsol+U relaxation (16 atoms, 25 k-points, spin-polarised, 5 steps): 63 s on 4 vCPUs (AMD EPYC).", "PBEsol+U single point with band energies (16 atoms, 108 k-points, bands at 35 k-points, spin-polarised): 14 s on 16 vCPUs (AMD EPYC).", "PBEsol+U single point with band energies (16 atoms, 108 k-points, bands at 3 k-points, spin-polarised): 28 s on 4 vCPUs (AMD EPYC).", "PBEsol+U DFPT permittivity and Born charges with their ground state (16 atoms, 50 k-points, 72-point k-mesh for the field's response in a reduced basis, spin-polarised): 4.1 min on 16 vCPUs (Intel Xeon).", "phono3py and FourPhonon, phonon Boltzmann transport with three-phonon scattering and randomly sampled four-phonon processes, after a fit of force constants to given forces (16 atoms, 441 three-phonon q-points): 2.6 min on 16 vCPUs (AMD EPYC).", "Together these used 27 vCPU-hours."]}}